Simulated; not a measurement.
{"formula": "Y5Sn2Ge2", "space_group": "Cmce", "property": "relaxed structure and formation energy", "method": {"name": "r²SCAN", "program": "dft", "known_error": "On alloys and other crystals with few anions or none in our tests, it missed measured formation enthalpies by 0.05 eV per atom and volumes by 1.5% on average. Its competing phases and elements may have used any of our builds. Put on one zero, their energies agreed within 0.13 meV per atom in nine of ten, but about one magnetic run in fifty ended in another state."}, "notes": ["A learned potential took the relaxation's first steps, and DFT finished it. No distortion of lower symmetry was looked for, except any that an order of spins or orbitals brings, so the crystal may be unstable against one.", "The values with spin–orbit coupling rest on a further run, with no atom moved. All the others leave it out.", "The hull is built from a list of measured and predicted phases of these elements, in the same method. Most of those were relaxed by a learned potential and then loosely by DFT, which in a few left the potential's cell as it was.", "In our tests the cohesive energies of 22 transition metals missed by 0.4 eV per atom on average, and a compound carries its elements' errors in proportion.", "The states at the Fermi level are averaged over about 0.1 eV.", "A label such as Y1 counts that element's sites, in the structure's order.", "The formation energy is relative to hcp Y (ferromagnetic in r²SCAN, unlike the real metal; the moments lower that metal by about 40 meV per Y atom), grey Sn and diamond Ge.", "Our list of phases has no other structure of this formula, so none was compared.", "r²SCAN puts grey tin, the reference for Sn, about 0.1 eV per atom too far below white tin, the metal (against the real difference in Mehl et al., arXiv:2010.07168). So a metal's formation energy can be about 0.1 eV too high for each Sn atom, as our fit to measured intermetallics also finds, with a wide scatter. That changes its energy above the hull only where elemental Sn is a competing phase."], "structure": {"cell": {"a": 15.24, "b": 7.955, "c": 7.914}, "sites": [["Y", "4a", 0, 0, 0], ["Y", "16g", 0.1291, 0.1671, 0.3342], ["Sn", "8d", 0.208, 0, 0], ["Ge", "8f", 0, 0.138, 0.638]], "relaxed_in": "r²SCAN", "before_relaxation": {"source": "a calculated one from the Alexandria database", "space_group": "Cmce", "cell": {"a": 15.273, "b": 7.953, "c": 7.917}, "sites": [["Y", "4a", 0, 0, 0], ["Y", "16g", 0.1289, 0.1693, 0.3322], ["Sn", "8d", 0.2094, 0, 0], ["Ge", "8f", 0, 0.1352, 0.6357]]}}, "values": {"formation_energy_eV_per_atom": -0.931, "energy_above_hull_meV_per_atom": 18, "cohesive_energy_eV_per_atom": 4.81, "band_gap_eV": 0.0, "states_at_fermi_level_per_eV_per_atom": 0.36, "unenhanced_sommerfeld_coefficient_mJ_per_K2_per_mol_of_atoms": 0.86, "density_g_per_cm3": 5.73, "volume_Å3_per_atom": 26.65, "magnetic_order": "none", "formation_energy_with_spin_orbit_eV_per_atom": -0.933, "band_gap_with_spin_orbit_eV": 0.0, "states_at_fermi_level_with_spin_orbit_per_eV_per_atom": 0.36, "dimensions_of_bonding": 3, "is_polar": false, "nearest_neighbours_Å": {"Y–Ge": 2.95, "Y–Sn": 3.11}, "neighbours": {"Y1": "4 Ge (2 at 3.07 and 2 at 3.08 Å), 2 Sn at 3.17 Å and 8 Y at 3.55 Å", "Y2": "3 Ge (1 at 2.95, 1 at 3.12 and 1 at 3.13 Å), 3 Sn (1 at 3.11, 1 at 3.19 and 1 at 3.20 Å) and 2 Y at 3.55 Å", "Sn": "7 Y at 3.11 to 3.20 Å", "Ge": "8 Y at 2.95 to 3.13 Å and 1 Ge at 3.10 Å"}, "lowest_mixture_of_other_formulas": [{"formula": "Y4Ge3", "space_group": "I-43d", "share_of_atoms": 0.424, "formation_energy_eV_per_atom": -1.013, "structure_is_by_analogy": true}, {"formula": "Y5Sn4", "space_group": "Pnma", "share_of_atoms": 0.364, "formation_energy_eV_per_atom": -0.891, "structure_is_from": "the Materials Project"}, {"formula": "Y11Sn6Ge4", "space_group": "I4/mmm", "share_of_atoms": 0.212, "formation_energy_eV_per_atom": -0.921, "structure_is_by_analogy": true}], "energy_above_that_mixture_meV_per_atom": 18}, "notes_on_the_results": {"notes": ["The relaxed crystal is itself among the listed phases, one from Alexandria.", "No lower state came from starting with parallel spins."]}, "run_times": {"relaxation_and_ground_state": ["The learned potential PET-MAD, first guess at the structure, which DFT may not use (18 atoms): 13 s on 4 vCPUs (Intel Xeon).", "r²SCAN single point, 2 runs (18 atoms): 19 s (90 k-points, light settings) and 31 s (3×3×3 k-mesh, spin-polarised) on 4 vCPUs (AMD EPYC).", "r²SCAN single point, 3 runs (18 atoms): from 12 s (90 k-points, spin-polarised, light settings) to 18 s (200 k-points) on 16 vCPUs (AMD EPYC), summing to 45 s.", "r²SCAN relaxation (18 atoms, 90 k-points, 6 steps): 17 s on 16 vCPUs (AMD EPYC).", "r²SCAN single point with band energies (18 atoms, 90 k-points, bands at 95 k-points): 25 s on 16 vCPUs (AMD EPYC).", "r²SCAN single point with density of states (18 atoms, 36 k-points, 288-point k-mesh for the density of states): 17 s on 16 vCPUs (AMD EPYC).", "r²SCAN+SOC single point with density of states (18 atoms, 36 k-points, 288-point k-mesh for the density of states): 45 s on 16 vCPUs (AMD EPYC).", "Together these used 44 vCPU-minutes."]}}